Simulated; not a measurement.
{"formula": "SrCoAsO6", "space_group": "P312", "property": "magnetocrystalline anisotropy and orbital moments", "method": {"name": "r²SCAN with spin–orbit coupling, in the projected form, by second variation", "program": "dft", "known_error": "Our tests hardly cover such a crystal, and so don't give its error. r²SCAN has no unique form for spins that can tilt. On 60 random magnets with small cells, in the DFT code but with older PAW data and coarser k-meshes, the spin–orbit part in its multicollinear form, which we trust less, differed from the projected form's by a median of 21%, and had the other sign for 6. In the projected form, second variation came within 10% of self-consistent runs for 56 of the 58 of those that had both."}, "notes": ["These values belong to the calculated collinear order, which may well not be the real one, and another order would have others.", "None of the insulators with first-row d³ or high-spin d⁵ ions that we set against measurement had a measured anisotropy over 0.3 meV per magnetic atom. Where the calculated one was larger, PBE and r²SCAN have differed by as much as a factor of two or three.", "The anisotropy is for 0 K, and includes the dipolar energy. We haven't tested the orbital moments against measurements.", "The remaining notes are on the crystal's structure and ground state.", "In our tests on oxides, the gap in r²SCAN with a U missed measured ones by 0.5 eV on average, and was about as often too wide as too narrow.", "r²SCAN+U can choose the wrong magnetic order, or give one to a crystal that really has none."], "caution": "Some of these results are doubtful; see the notes after them.", "values": {"anisotropy_constant_MJ_per_m3": -0.81, "anisotropy_energy_meV_per_magnetic_atom": -0.56, "easy_plane_at_right_angles_to": "[−0.04 0 1]", "direction_is_clear_of_the_known_error": null, "orbital_moments_μB": {"spins along [−0.04 0 1]": {"Co": 0.021, "O": 0.003}, "spins along [1 0 0.04]": {"Co": 0.034, "O": 0.002}}}, "structure": {"cell": {"a": 4.875, "c": 5.413}, "sites": [["Sr", "1a", 0, 0, 0], ["Co", "1d", "1/3", "2/3", 0.5], ["As", "1f", "2/3", "1/3", 0.5], ["O", "6l", 0.3896, 0.0032, 0.3073]], "relaxed_in": "r²SCAN+U (U = 2.3 eV on Co)", "starting_structure": "a calculated one from the Alexandria database"}, "ground_state": {"method": "r²SCAN+U", "program": "dft", "energy_above_hull_meV_per_atom": 136, "magnetic_order": "antiferromagnetic"}, "notes_on_the_results": {"notes": ["In the calculated order, spins are opposed in 2/3 of the Co–Co pairs at 4.87 Å and in none at 5.41 Å. The real crystal's pattern can be another.", "These values may be far off, even in sign, since it is an insulator whose Co has 3 of one spin's d orbitals, and 1 of the other's, over 80% full.", "Spin–orbit coupling is added to the collinear state by second variation. In r²SCAN the spin moments within atomic spheres are Co ±1.30, O ±0.07 μB. This calculation leaves out the U, so its moments and gap differ from the ground state's. Without spin–orbit coupling, and on a rough k-mesh, the gap is about 0.6 eV.", "The spins come out lying in the plane at right angles to [−0.04 0 1]. Along [−0.04 0 1] they cost 0.56 meV per magnetic atom more, so K = −0.81 MJ/m³. The order has less symmetry than the crystal, and this is for the domain whose spins are reversed by the shortest step along [110] and kept by that along a.", "In meV per magnetic atom, the energy along [1 0 0.04] less that along [−0.04 0 1] is made of −0.56 from spin–orbit coupling in second variation and +0.00 from the dipolar fields between the atoms (without a sample's shape). Half the change in each element's spin–orbit energy is Sr +0.01, Co −0.62, As +0.00, O +0.03. That splits what two elements cause together equally between them, and would add up to the first part if second order were exact.", "Orbital moments are means over a site's atoms, projected on orthogonalised (Löwdin) atomic orbitals, in second variation, and positive where parallel to the atom's spin.", "The dipolar part is summed over the spin density of the run without spin–orbit coupling. It leaves out each atom's field on itself, taking an atom to be all the points that lie nearest to it.", "In its projected form, r²SCAN sees the spin density only along the direction that is being tested, so a tilt of the spins away from that direction has no exchange field.", "The finest k-mesh has 672 points, with a smearing of 0.05 eV. The directions are compared by their free energies at that smearing. The PAW data and the cutoff, of 594 eV, are the defaults of the DFT code."]}, "run_times": {"this_property": ["r²SCAN single point, 2 runs (18 atoms, spin-polarised): 23 s (40 k-points) and 32 s (84 k-points) on 4 vCPUs (Intel Xeon).", "NumPy and SciPy, dipolar sum over the spin density: 10 s on 4 vCPUs (Intel Xeon).", "r²SCAN single point with force-theorem magnetic anisotropy, continued from the converged state (18 atoms, 84 k-points, 672-point k-mesh for the non-self-consistent bands, spin-polarised): 9.0 min on 4 vCPUs (Intel Xeon).", "Together these used 40 vCPU-minutes."]}}